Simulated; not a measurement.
{"formula": "MnP3O9", "space_group": "Pccn", "property": "lattice thermal conductivity", "of": {"temperature_K": 300}, "method": {"name": "harmonic phonons by finite displacements in r²SCAN+U", "program": "Our DFT code for the forces and phonopy 4.13 for the interpolation, with our own scripts for the force constants and sums", "known_error": "In our tests of r²SCAN, 11 of 136 crystals with a measured structure had an imaginary mode, and in 7 crystals whose lowest mode was at 20i to 73i cm⁻¹, VASP's lay within 9 cm⁻¹ of it."}, "notes": ["Wavevectors q are in the reciprocal axes of the conventional cell.", "The remaining notes are on the crystal's structure and ground state.", "In our tests on oxides, the gap in r²SCAN with a U missed measured ones by 0.5 eV on average, and was about as often too wide as too narrow.", "r²SCAN+U can choose the wrong magnetic order, or give one to a crystal that really has none."], "caution": "Some of these results are doubtful; see the notes after them.", "values": {"conductivity_W_per_m_K": null}, "structure": {"cell": {"a": 6.407, "b": 10.729, "c": 9.71}, "sites": [["Mn", "4a", 0, 0, 0], ["P", "4c", 0.25, 0.25, 0.0834], ["P", "8e", 0.1333, 0.6357, 0.7855], ["O", "4d", 0.25, 0.75, 0.2119], ["O", "8e", 0.0932, 0.1925, 0.6903], ["O", "8e", 0.1095, 0.5338, 0.6809], ["O", "8e", 0.1518, 0.1525, 0.995], ["O", "8e", 0.2345, 0.6016, 0.9167]], "relaxed_in": "r²SCAN+U (U = 1.7 eV on Mn)", "starting_structure": "a calculated one from the Open Quantum Materials Database"}, "ground_state": {"method": "r²SCAN+U", "program": "our DFT code", "energy_above_hull_meV_per_atom": 0, "magnetic_order": "antiferromagnetic"}, "notes_on_the_results": {"notes": ["No conductivity was calculated, since the Boltzmann equation needs every phonon to be real.", "There are imaginary modes at 1 of the 8 wavevectors that were calculated. The lowest calculated mode is 21i cm⁻¹ at q = (1/2, 1/2, 0). It has 92% of its kinetic energy on O. O moves furthest. So the crystal would probably distort at 0 K, unless zero-point motion prevents it. Heat can make such a structure stable, which harmonic phonons can't show."]}, "run_times": {"this_property": ["Our DFT code, r²SCAN+U single point, 187 runs (spin-polarised): from 44 s (52 atoms, 64 k-points) to 8.9 min (104 atoms, 32 k-points) on 16 vCPUs, summing to 12 h.", "Our DFT code, PBEsol+U single point, 3 runs (52 atoms, spin-polarised): from 16 s (16 k-points) to 33 s (60 k-points) on 16 vCPUs (Intel Xeon), summing to 67 s.", "Our DFT code, PBEsol+U search for the lowest filling of the orbitals (52 atoms, 4 k-points, spin-polarised, light settings): 53 s on 4 vCPUs (Intel Xeon).", "Our DFT code, PBEsol+U relaxation (52 atoms, 16 k-points, spin-polarised, 6 steps): 36 s on 16 vCPUs (Intel Xeon).", "Our DFT code, PBEsol+U single point with band energies, 6 runs (52 atoms, 60 k-points, spin-polarised): from 33 s (bands at 15 k-points) to 66 s (bands at 27 k-points) on 16 vCPUs (Intel Xeon), summing to 5.0 min.", "Our DFT code, PBEsol+U DFPT permittivity and Born charges with their ground state (52 atoms, 54 k-points, further k-points of its own for the field's response, spin-polarised): 4.3 min on 16 vCPUs (Intel Xeon).", "phonopy, phonon spectrum and thermal properties from given force constants (52 atoms): 35 s on 4 vCPUs (Intel Xeon).", "phonopy, phonon density of states from given force constants (52 atoms): 4 s on 4 vCPUs (Intel Xeon).", "Together these used 201 vCPU-hours."]}}